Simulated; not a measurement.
{"formula": "Al2WO6", "space_group": "P-31m", "property": "effective masses", "method": {"name": "r²SCAN without spin–orbit coupling or phonons, as the bare bands' conductivity masses, averaged over each edge's carriers at 300 K", "program": "The DFT code and BoltzTraP2 26.3.1", "known_error": "In our tests against HSE06 with spin–orbit coupling, r²SCAN's mean masses were 8% off for the electrons of 12 semiconductors and 13% off for the holes of nine, which were mostly too light."}, "notes": ["A carrier's mass is the harmonic mean over directions.", "The distance to the next band is the least at one k-point, among the states within 0.1 eV of the edge.", "Spin–orbit coupling on its heavy atoms can change the masses markedly.", "Coordinates of k are in the reciprocal axes of the conventional cell.", "The remaining notes are on the crystal's structure and ground state.", "The gap in r²SCAN is typically 20 to 30% too narrow, by our tests."], "values": {"electron_mass_mₑ": 2.3, "electron_masses_by_direction_mₑ": {"in the ab plane": 2.0, "along c": 3.3}, "electron_density_of_states_mass_mₑ": 7.1, "effective_density_of_conduction_states_at_300_K_per_cm3": 4.7e+20, "conduction_bottom_at": "near k = (0.58, −0.15, 0.35)", "distance_to_the_next_conduction_band_eV": 0.0, "hole_mass_mₑ": 0.93, "hole_masses_by_direction_mₑ": {"in the ab plane": 2.8, "along c": 0.4}, "hole_density_of_states_mass_mₑ": 1.3, "effective_density_of_valence_states_at_300_K_per_cm3": 3.9e+19, "valence_top_at": "Γ", "distance_to_the_next_valence_band_eV": 0.43}, "structure": {"cell": {"a": 4.755, "c": 4.274}, "sites": [["Al", "2c", "1/3", "2/3", 0], ["W", "1b", 0, 0, 0.5], ["O", "6k", 0.331, 0, 0.2405]], "relaxed_in": "r²SCAN", "starting_structure": "a calculated one, made by putting other elements into a structure from the Materials Project or the Crystallography Open Database and relaxing it with the learned potential PET-OMat"}, "ground_state": {"method": "r²SCAN", "program": "dft", "energy_above_hull_meV_per_atom": 35, "magnetic_order": "none"}, "notes_on_the_results": {"notes": ["The remaining notes are on the crystal's structure and ground state.", "Another structure of this formula, one from Alexandria in space group P4_2/mnm, lies 22 meV per atom below the crystal."]}, "run_times": {"this_property": ["r²SCAN single point with band energies, 4 runs (9 atoms, 150 k-points): from 5 s (bands at 1 k-point) to 10 s (bands at 278 k-points) on 4 vCPUs (AMD EPYC), summing to 29 s.", "r²SCAN single point with band energies, 2 runs (9 atoms, 150 k-points, bands at 320 k-points): 4 to 6 s each on 16 vCPUs (AMD EPYC).", "BoltzTraP2, band interpolation and Boltzmann transport (9 atoms, 5 bands, 590 irreducible k-points): 14 s on 4 vCPUs (AMD EPYC).", "Together these used 5.5 vCPU-minutes."]}}